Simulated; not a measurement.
{"material": "amorphous SiO₂ on GaN", "family": "amorphous insulators on GaN and silicon carbide", "design": {"channel": "GaN", "host": "Si", "guest": null, "share": 0.1, "nitrogen": 0}, "what": "one cell of amorphous SiO₂", "formula": "O78Si39", "method": "Quenched from the melt with the learned potential PET-MAD, which also gave the vibrations, and relaxed with its cell in r²SCAN (our DFT code). The gap with vibrations is from one snapshot, so its difference from the gap at rest is noisy. A gap is at Γ. It passes over one filled level for every 20 anions, and up to as many empty ones that are spread over fewer than ten atoms. The optical permittivity is from r²SCAN in VASP.", "check_against_measurements": {"summary": "Barriers for holes were compared with 18 photoemission values from three groups, mostly of simple oxides on GaN. A change of insulator within one group's values was 0.63 eV off, against 1.03 eV for predicting no change, but among the metal oxides alone it was hardly better than predicting no change. Barriers for electrons failed the same check (1.6 eV off, no better than no change), and oxynitrides, the interface's own dipole and the other properties are unchecked.", "properties": {"barrier for holes": {"bar": "missed, with an error in a change of 0.63 eV, where 0.5 was allowed and predicting no change gives 1.03", "least_change_taken_as_resolved": "0.65 eV"}}, "failed": {"barrier for electrons": "an error in a change of 1.63 eV, against a bar of 0.50 and 1.60 for predicting no change"}}, "caveats": ["The hybrid's gaps of these glasses can miss those of real films by about 2 eV either way. Silica's is 9.9 eV against a measured 8.9 (Afanas'ev and Stesmans, 2000), and MgO's barriers on GaN are 2.3 eV for holes and 0.1 for electrons, against a measured 1.2 and 2.8 (Supardan and colleagues, 2019)."], "caution": "Some of these results are doubtful; see the notes after them.", "quench_ps": 13.8, "partly_crystallised": false, "density_g_cm3": 2.345, "optical_permittivity_zz": 2.197, "gap_ev": {"r2scan": 6.248, "hse06": 7.384, "dielectric_dependent_pbe0": 10.328, "dielectric_dependent_pbe0_with_vibrations": 9.811}, "cations": {"Si": {"anions_around": 4.0, "median_bond_angstrom": 1.621}}, "largest_force_left_ev_angstrom": 0.046, "structure_from_learned_potential": {"lattice_angstrom": [[11.868, 0.0, 0.0], [0.0, 11.868, 0.0], [0.0, 0.0, 11.868]], "sites_fractional": [["Si", 0.2954, 0.1664, 0.3173], ["O", 0.81, 0.5908, 0.5047], ["Si", 0.3442, 0.5125, 0.9512], ["O", 0.6058, 0.2927, 0.7143], ["O", 0.8273, 0.3628, 0.5552], ["O", 0.7579, 0.8994, 0.834], ["O", 0.3881, 0.5511, 0.076], ["Si", 0.695, 0.4568, 0.0981], ["O", 0.4188, 0.1836, 0.375], ["Si", 0.0142, 0.9863, 0.766], ["O", 0.5013, 0.1386, 0.5821], ["O", 0.2874, 0.0523, 0.2479], ["O", 0.3981, 0.2312, 0.7602], ["O", 0.8857, 0.7281, 0.7496], ["Si", 0.7107, 0.7154, 0.0253], ["O", 0.9366, 0.098, 0.7624], ["O", 0.9809, 0.4926, 0.9241], ["O", 0.6952, 0.5788, 0.0326], ["O", 0.1625, 0.7981, 0.4055], ["O", 0.7479, 0.9603, 0.2735], ["O", 0.1761, 0.4148, 0.3596], ["O", 0.2495, 0.4916, 0.5496], ["O", 0.0512, 0.4073, 0.5424], ["O", 0.7727, 0.7586, 0.3584], ["O", 0.5775, 0.4842, 0.8251], ["Si", 0.0903, 0.5774, 0.9321], ["Si", 0.7469, 0.2027, 0.032], ["O", 0.0295, 0.1498, 0.9554], ["Si", 0.5158, 0.0728, 0.0136], ["Si", 0.14, 0.482, 0.4723], ["Si", 0.2441, 0.7775, 0.2946], ["O", 0.6293, 0.137, 0.0604], ["Si", 0.3618, 0.2516, 0.8894], ["O", 0.0224, 0.1356, 0.2635], ["O", 0.0799, 0.5992, 0.435], ["O", 0.4355, 0.9794, 0.4316], ["Si", 0.904, 0.1922, 0.224], ["Si", 0.5798, 0.7875, 0.6385], ["O", 0.609, 0.6534, 0.4522], ["O", 0.7851, 0.4203, 0.8097], ["O", 0.0818, 0.6661, 0.8299], ["Si", 0.4638, 0.4986, 0.1759], ["Si", 0.0642, 0.1335, 0.395], ["O", 0.5641, 0.9886, 0.9195], ["Si", 0.4856, 0.2505, 0.6585], ["O", 0.9726, 0.8946, 0.8592], ["O", 0.2601, 0.2608, 0.2249], ["O", 0.211, 0.5152, 0.9248], ["Si", 0.4666, 0.8479, 0.413], ["O", 0.411, 0.5248, 0.6792], ["Si", 0.1143, 0.5795, 0.1697], ["O", 0.5717, 0.8427, 0.3259], ["O", 0.1388, 0.0226, 0.814], ["Si", 0.9331, 0.1886, 0.863], ["Si", 0.7344, 0.7016, 0.4757], ["Si", 0.498, 0.0989, 0.4511], ["Si", 0.9043, 0.4445, 0.2442], ["Si", 0.9995, 0.6563, 0.7213], ["Si", 0.9213, 0.437, 0.812], ["O", 0.7062, 0.786, 0.5806], ["O", 0.0899, 0.6418, 0.0517], ["Si", 0.1558, 0.0987, 0.9295], ["Si", 0.6966, 0.8332, 0.2723], ["Si", 0.4916, 0.5771, 0.773], ["O", 0.7003, 0.7768, 0.148], ["O", 0.2543, 0.8591, 0.1824], ["O", 0.8403, 0.1464, 0.1145], ["O", 0.8338, 0.7438, 0.9688], ["O", 0.7377, 0.34, 0.0406], ["O", 0.6677, 0.483, 0.6305], ["O", 0.4422, 0.5186, 0.4544], ["O", 0.3778, 0.3819, 0.9268], ["O", 0.568, 0.8832, 0.7346], ["O", 0.9911, 0.5454, 0.2178], ["O", 0.1953, 0.1663, 0.4109], ["O", 0.9958, 0.9379, 0.6397], ["O", 0.4298, 0.9966, 0.0928], ["Si", 0.664, 0.4136, 0.7474], ["O", 0.3679, 0.776, 0.3524], ["O", 0.1806, 0.4604, 0.1492], ["Si", 0.8628, 0.8144, 0.8541], ["O", 0.4255, 0.3381, 0.5724], ["O", 0.3772, 0.4321, 0.2557], ["O", 0.0744, 0.7034, 0.6173], ["O", 0.197, 0.6585, 0.2443], ["O", 0.9677, 0.3091, 0.8076], ["O", 0.2341, 0.2075, 0.9043], ["O", 0.9839, 0.2189, 0.466], ["O", 0.2129, 0.0251, 0.0318], ["O", 0.6571, 0.4482, 0.4153], ["O", 0.6294, 0.0884, 0.4142], ["O", 0.814, 0.1669, 0.3262], ["O", 0.9349, 0.3221, 0.1929], ["O", 0.779, 0.4794, 0.2043], ["O", 0.8042, 0.1847, 0.9092], ["Si", 0.6243, 0.8846, 0.8588], ["Si", 0.952, 0.9391, 0.5096], ["O", 0.4069, 0.6069, 0.8744], ["O", 0.5652, 0.4235, 0.1249], ["O", 0.486, 0.8063, 0.5419], ["O", 0.4406, 0.1745, 0.9673], ["Si", 0.2478, 0.3935, 0.2464], ["O", 0.9577, 0.8068, 0.4708], ["Si", 0.7553, 0.053, 0.3752], ["Si", 0.5591, 0.544, 0.393], ["Si", 0.2965, 0.9822, 0.1332], ["Si", 0.7455, 0.4686, 0.5204], ["O", 0.6169, 0.7724, 0.9406], ["O", 0.8303, 0.9962, 0.4779], ["O", 0.0468, 0.0083, 0.4414], ["O", 0.9585, 0.5244, 0.712], ["Si", 0.0704, 0.7276, 0.481], ["O", 0.9084, 0.4204, 0.377], ["O", 0.5324, 0.5792, 0.2634], ["Si", 0.9443, 0.3466, 0.486], ["Si", 0.382, 0.4662, 0.5629], ["O", 0.5602, 0.6762, 0.7134]]}, "structure_after_r2scan": {"lattice_angstrom": [[11.677, -0.047, -0.124], [-0.047, 11.841, 0.264], [-0.124, 0.264, 12.008]], "sites_fractional": [["Si", 0.2938, 0.1655, 0.3142], ["O", 0.8107, 0.5881, 0.5017], ["Si", 0.3474, 0.5078, 0.945], ["O", 0.6135, 0.2849, 0.715], ["O", 0.826, 0.3562, 0.553], ["O", 0.7572, 0.9005, 0.8327], ["O", 0.3916, 0.5432, 0.0683], ["Si", 0.6923, 0.4537, 0.0974], ["O", 0.4183, 0.1881, 0.3726], ["Si", 0.0094, 0.988, 0.7678], ["O", 0.5019, 0.1413, 0.5792], ["O", 0.299, 0.0619, 0.2351], ["O", 0.4057, 0.2198, 0.7623], ["O", 0.8861, 0.7289, 0.7574], ["Si", 0.7034, 0.7186, 0.0286], ["O", 0.934, 0.1024, 0.7616], ["O", 0.9806, 0.4956, 0.9256], ["O", 0.6847, 0.5811, 0.0366], ["O", 0.1527, 0.8003, 0.4027], ["O", 0.7419, 0.9649, 0.2701], ["O", 0.1779, 0.4223, 0.3676], ["O", 0.2485, 0.4939, 0.5577], ["O", 0.0516, 0.4001, 0.5467], ["O", 0.7699, 0.7595, 0.3545], ["O", 0.5776, 0.4736, 0.8194], ["Si", 0.0925, 0.5801, 0.9349], ["Si", 0.7514, 0.2049, 0.0289], ["O", 0.0315, 0.142, 0.953], ["Si", 0.5201, 0.0688, 0.0098], ["Si", 0.138, 0.4827, 0.4787], ["Si", 0.2396, 0.7795, 0.2994], ["O", 0.6372, 0.1294, 0.056], ["Si", 0.3649, 0.2484, 0.8852], ["O", 0.0229, 0.1301, 0.2694], ["O", 0.0733, 0.6004, 0.4448], ["O", 0.4338, 0.9797, 0.4358], ["Si", 0.908, 0.1946, 0.2246], ["Si", 0.5877, 0.7875, 0.6398], ["O", 0.6057, 0.6516, 0.4475], ["O", 0.7893, 0.4195, 0.8081], ["O", 0.088, 0.6716, 0.832], ["Si", 0.4639, 0.4924, 0.1742], ["Si", 0.0648, 0.1271, 0.4001], ["O", 0.5609, 0.9944, 0.9085], ["Si", 0.4895, 0.2467, 0.6598], ["O", 0.9724, 0.8956, 0.8652], ["O", 0.242, 0.2651, 0.2324], ["O", 0.2109, 0.5129, 0.9286], ["Si", 0.4651, 0.8485, 0.4169], ["O", 0.4242, 0.5452, 0.6634], ["Si", 0.1111, 0.5865, 0.1709], ["O", 0.5656, 0.8463, 0.3253], ["O", 0.1388, 0.0229, 0.8107], ["Si", 0.9355, 0.1895, 0.8612], ["Si", 0.7337, 0.7001, 0.4723], ["Si", 0.4962, 0.1011, 0.4514], ["Si", 0.9056, 0.445, 0.2457], ["Si", 0.0024, 0.6623, 0.7251], ["Si", 0.9267, 0.4393, 0.8132], ["O", 0.7107, 0.7832, 0.5748], ["O", 0.0913, 0.6463, 0.0493], ["Si", 0.1584, 0.0949, 0.9241], ["Si", 0.6903, 0.8365, 0.2693], ["Si", 0.4995, 0.5772, 0.7693], ["O", 0.6922, 0.7811, 0.1475], ["O", 0.2551, 0.864, 0.1889], ["O", 0.8499, 0.1527, 0.1123], ["O", 0.8295, 0.7434, 0.9739], ["O", 0.736, 0.3418, 0.0366], ["O", 0.6684, 0.4792, 0.6273], ["O", 0.435, 0.5159, 0.445], ["O", 0.379, 0.3795, 0.9154], ["O", 0.5694, 0.8859, 0.7275], ["O", 0.9861, 0.5534, 0.2183], ["O", 0.2006, 0.1498, 0.412], ["O", 0.9817, 0.9369, 0.6471], ["O", 0.4384, 0.9876, 0.0908], ["Si", 0.667, 0.4082, 0.7449], ["O", 0.3627, 0.7747, 0.3634], ["O", 0.1749, 0.467, 0.1554], ["Si", 0.8617, 0.8135, 0.8585], ["O", 0.4269, 0.3445, 0.5833], ["O", 0.376, 0.4269, 0.2547], ["O", 0.0775, 0.7102, 0.6208], ["O", 0.1932, 0.6624, 0.248], ["O", 0.9762, 0.3125, 0.8104], ["O", 0.2342, 0.2066, 0.8958], ["O", 0.9866, 0.2153, 0.465], ["O", 0.2191, 0.0209, 0.0264], ["O", 0.6535, 0.4463, 0.415], ["O", 0.6268, 0.0915, 0.411], ["O", 0.8118, 0.1696, 0.3203], ["O", 0.9441, 0.3258, 0.198], ["O", 0.7771, 0.4728, 0.2033], ["O", 0.8063, 0.1898, 0.9078], ["Si", 0.621, 0.8889, 0.8541], ["Si", 0.9433, 0.9362, 0.5162], ["O", 0.4101, 0.6021, 0.865], ["O", 0.5641, 0.4137, 0.1308], ["O", 0.4896, 0.8009, 0.544], ["O", 0.4413, 0.1745, 0.973], ["Si", 0.2418, 0.3972, 0.2537], ["O", 0.9484, 0.8051, 0.4783], ["Si", 0.7508, 0.0545, 0.37], ["Si", 0.5554, 0.5434, 0.3882], ["Si", 0.3035, 0.9825, 0.1312], ["Si", 0.7446, 0.4651, 0.5187], ["O", 0.6096, 0.7781, 0.9413], ["O", 0.8231, 0.9952, 0.4757], ["O", 0.0444, 0.0031, 0.4528], ["O", 0.9648, 0.5294, 0.7136], ["Si", 0.0653, 0.7289, 0.4849], ["O", 0.9105, 0.4197, 0.3776], ["O", 0.5314, 0.5771, 0.2571], ["Si", 0.9443, 0.3411, 0.4866], ["Si", 0.3843, 0.4724, 0.5622], ["O", 0.5809, 0.6778, 0.7243]]}, "notes_on_the_results": {"known_limit": "Against 12 measured cases on GaN and SiC, ten of this method's conduction edges were within about 0.8 eV, as often high as low. MgO's was about 3 eV too low, and that of an oxide of Al and Ti 1.5 eV too high. So a change in the barrier for electrons between insulators was no better than predicting none. "}, "run_times": ["r²SCAN and HSE06 on the channel's crystal in our DFT code (4 atoms): 11 s on 16 vCPUs (Intel Xeon).", "melt, quench and vibrations of the glass with PET-MAD, 6 runs (117 atoms): 2,438 to 2,602 s each on 4 vCPUs (AMD EPYC).", "r²SCAN relaxation of the glass in our DFT code, 6 runs (117 atoms): 114 to 294 s each on 16 vCPUs (AMD EPYC, Intel Xeon).", "levels of the glass in our DFT code, once with HSE06 and twice with dielectric-dependent PBE0, 6 runs (117 atoms): 205 to 374 s each on 16 vCPUs (AMD EPYC, Intel Xeon).", "melt and quench of the insulator on the channel with PET-MAD, 10 runs (297 atoms): 925 to 2,233 s each on 16 vCPUs (AMD EPYC, Intel Xeon).", "r²SCAN relaxation of the stack in our DFT code, 10 runs (387 atoms): 253 to 471 s each on 16 vCPUs (AMD EPYC)."]}